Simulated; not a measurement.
{"formula": "CrN", "space_group": "Fm-3m", "property": "relaxed structure and formation energy", "method": {"name": "r²SCAN", "program": "dft", "known_error": "On compounds other than oxides and halides in our tests, it missed measured formation enthalpies by 0.06 eV per atom and volumes by 1.6% on average. Its competing phases and elements may have used one too. Put on one zero, their energies agreed within 0.13 meV per atom in nine of ten, but about one magnetic run in fifty ended in another state."}, "notes": ["A learned potential took the relaxation's first steps, and DFT finished it. No distortion of lower symmetry was looked for, except any that an order of spins or orbitals brings, so the crystal may be unstable against one.", "The hull is built from a list of measured and predicted phases of these elements, in the same method. Most of those were relaxed by a learned potential and then loosely by DFT, which in a few left the potential's cell as it was.", "In our tests the cohesive energies of 22 transition metals missed by 0.4 eV per atom on average, and a compound carries its elements' errors in proportion.", "The formation energy is relative to antiferromagnetic bcc Cr and N₂ molecules.", "Its gap is called direct or indirect in the zone of the magnetic cell, which is 4 times as large as the crystal's primitive cell and folds its bands.", "r²SCAN can choose the wrong magnetic order, or give one to a crystal that really has none."], "caution": "Some of these results are doubtful; see the notes after them.", "values": {"formation_energy_eV_per_atom": -0.862, "energy_above_hull_meV_per_atom": 0, "cohesive_energy_eV_per_atom": 5.0, "band_gap_eV": 0.29, "gap_is_direct": false, "least_direct_gap_eV": 0.65, "density_g_per_cm3": 6.17, "volume_Å3_per_atom": 8.88, "magnetic_order": "antiferromagnetic", "kind_of_order_is_decided_in_this_method": true, "net_moment_μB_per_formula_unit": 0.0, "dimensions_of_bonding": 3, "is_polar": false, "nearest_neighbours_Å": {"Cr–N": 2.07}, "neighbours": {"Cr": "6 N at 2.07 Å and 12 Cr at 2.93 Å [CrN₆ octahedron]", "N": "6 Cr at 2.07 Å"}, "lowest_mixture_of_other_formulas": [{"formula": "Cr3N4", "space_group": "Fd-3m", "share_of_atoms": 0.583, "formation_energy_eV_per_atom": -0.506, "structure_is_from": "the Materials Project"}, {"formula": "Cr3N2", "space_group": "I4/mmm", "share_of_atoms": 0.417, "formation_energy_eV_per_atom": -0.607, "structure_is_from": "the Materials Project"}], "energy_above_that_mixture_meV_per_atom": -315}, "measured": ["Measured at an unlisted temperature: a = 4.148 Å (Nolze et al., Mineralogical Magazine, 2006; COD 9016422). The relaxed volume is 0.4% smaller.", "The measured enthalpy of formation is −0.608 eV per atom, at 298 K, taken here to be of the form with space group Fm-3m (quoted by Friedrich and Curtarolo, arXiv:2310.18187, 2023).", "The measured magnetic order is antiferromagnetic, in alternating double ferromagnetic sheets, with an orthorhombic distortion, by neutron diffraction (Corliss et al., Physical Review, 1960).", "The measured ordered moment of its Cr atoms is 2.4 μB, in the orthorhombic phase below the Néel point, by neutron diffraction (Corliss et al., Physical Review, 1960).", "The measured Néel temperature is 286 K, on heating, from the electrical resistivity, on a polycrystal (Bhobe et al., arXiv:1004.0042, 2010).", "The measured bulk modulus is 257 GPa, at 300 K, by x-ray diffraction under pressure (Wang et al., Physical Review B, 2012).", "The measured hardness is 16 GPa, a Vickers hardness, in the limit of large loads, by indentation, on a single crystal (Wang et al., Crystal Growth and Design, 2015).", "The measured highest infrared-active phonon that isn't an LO mode is about 403 cm⁻¹, at room temperature, by far-infrared ellipsometry, on a film (Dinh et al., arXiv:2511.22484, 2025).", "The measured static permittivity is 39.2, at room temperature, by far-infrared ellipsometry, on a film (Dinh et al., arXiv:2511.22484, 2025).", "The measured electronic permittivity is 15, at room temperature, by far-infrared ellipsometry, on a film (Dinh et al., arXiv:2511.22484, 2025).", "A measured enthalpy of formation is usually for about 298 K, and from the elements in their standard states. It includes zero-point motion and the heat that the compound and its elements take up from 0 K, which a calculated formation energy leaves out.", "A real order can be non-collinear, or repeat over a longer distance than any of the few arrangements that are calculated.", "An ordered moment that is measured by neutrons includes the orbital part, and in an antiferromagnet is lowered by zero-point fluctuations of the spins, while a calculated one is the spin within a sphere.", "Measured: cohesive energy 5.15 eV per atom (rock-salt).", "Measured: density 6.1 g/cm³ (B1, X-ray density).", "Measured: density 6.14 g/cm³ (cubic, theoretical).", "Measured: density 6.12 g/cm³ (fcc).", "Measured: formation enthalpy -29.8 kcal/mol, or -0.646 eV/atom (298 K).", "Measured: formation enthalpy -28.26 kcal/mol (298 K).", "Measured: formation enthalpy -28.2 kcal/mol (rock salt (B1), 298 K).", "Measured: volume 8.92 Å³/atom (diffraction)."], "structure": {"cell": {"a": 4.142}, "sites": [["Cr", "4a", 0, 0, 0], ["N", "4b", 0.5, 0.5, 0.5]], "relaxed_in": "r²SCAN", "before_relaxation": {"source": "a measured one from the Crystallography Open Database", "space_group": "Fm-3m", "cell": {"a": 4.148}, "sites": [["Cr", "4a", 0, 0, 0], ["N", "4b", 0.5, 0.5, 0.5]]}}, "notes_on_the_results": {"notes": ["Through its 6 N, Cr shares edges with 12 Cr, and corners with 6 Cr (Cr–N–Cr 180°).", "Another structure of this formula, one built by analogy with a form of MoN, in space group P6_3/mmc, lies 22 meV per atom above the crystal.", "The relaxed crystal is itself among the listed phases, one from the Materials Project, and the Materials Project or the COD lists a sample in its space group.", "In its magnetic order, a distortion strains the crystal by up to 1.7% and shifts atoms by up to 0.08 Å, which is averaged out in the structure that is given.", "Calculated moments can open a gap as narrow as this crystal's in one that is really a metal, as r²SCAN's do in TaSe₂, though a real gap may also be wider."]}, "run_times": {"relaxation_and_ground_state": ["r²SCAN single point, 13 runs: from 2 s (2 atoms, 8×8×8 k-mesh, spin-polarised) to 16 s (8 atoms, 1,024 k-points, spin-polarised, light settings) on 4 vCPUs, summing to 96 s.", "r²SCAN single point, 2 runs (8 atoms, 1,024 k-points, spin-polarised, light settings): 7 to 9 s each on 16 vCPUs (AMD EPYC).", "r²SCAN relaxation, 6 runs (spin-polarised): from 5 s (2 atoms, 17×17×17 k-mesh, 6 steps) to 13 s (8 atoms, 256 k-points, 7 steps) on 4 vCPUs, summing to 53 s.", "r²SCAN relaxation, 2 runs (8 atoms, spin-polarised): 6 s (270 k-points, 8 steps) and 8 s (486 k-points, 7 steps) on 16 vCPUs.", "r²SCAN single point with band energies, 3 runs (8 atoms, 864 k-points, spin-polarised): from 8 s (bands at 10 k-points) to 17 s (bands at 301 k-points) on 4 vCPUs, summing to 38 s.", "Together these used 20 vCPU-minutes."]}}